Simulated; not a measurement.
{"formula": "AcBiPa2O8", "space_group": "Pmmm", "property": "orbital make-up of the electronic states", "method": {"name": "r²SCAN, with Löwdin's projections of the states", "program": "our DFT code", "known_error": "In our tests on 61 crystals, our DFT code and VASP agreed within 0.05 eV on a centre and 1 point on a share nine times in ten, but another choice of orbitals often changes a share by 10 to 60% of itself, and typically moves a centre by 0.1 eV, or by 0.3 for an early metal's d and 0.7 for a metal's p."}, "notes": ["Our DFT code projects the states on free atoms' orbitals, made orthogonal by Löwdin's method, and our own script averages over energy, so counts and shares are approximate.", "A shell's centre is the mean energy of the middle 80% of its filled states, over all its element's atoms, and its marks are the means around their 10% and 90% points. Its count includes its share of the bonds, so a formally empty shell has one too.", "What a shell has below the lowest energy that is counted, as in the 2s bands of N, O and F, is left out, so its count can be short.", "Energies are from the valence-band top, and states are counted down to −12 eV, or −17 for Bi 6s. A shell may have gaps between its marks, so its centre is a mean and needn't be a level. Weight in a distant band can pull a mark far out, and the centre too.", "In reality the 5f states of Pa are much changed by spin–orbit coupling and by correlation, which are left out, so their figures are only a rough guide.", "The shares of the highest filled and the lowest empty state are means over any states that are degenerate with them. Those within 0.3 eV can differ, since a flatter band nearby can outweigh that state.", "The rest of the states lies in shells that aren't named, such as most elements' outer s, or in no orbital, as between the atoms. Most metals' empty p shells aren't projected on, so their neighbours' counts and shares take in part of that weight.", "The d shells of Ac and Pa are wide enough to take in part of the neighbours' states, so their weight in the filled states can be too high.", "The f shell of Ac is empty in the free atom, so its count is mixed in from other states, and its weight in the filled states depends much on the projection.", "These states are calculated without spin–orbit coupling, which would split Bi 6p.", "The remaining notes are on the crystal's structure and ground state.", "Few compounds of Pa have been made, so a missing competing phase is likelier than usual.", "Where empty 5f levels set the gap, that in r²SCAN can be far narrower than a hybrid functional's, and we haven't tested it against measurement."], "values": {"filled_shells": {"Bi 6s": {"electrons_per_atom": 1.9, "centre_eV": -8.1, "lower_mark_eV": -10.1, "upper_mark_eV": -0.9}, "Bi 6p": {"electrons_per_atom": 1.2, "centre_eV": -4.16, "lower_mark_eV": -5.1, "upper_mark_eV": -2.3}, "Ac 6d": {"electrons_per_atom": 1.1, "centre_eV": -3.2, "lower_mark_eV": -4.7, "upper_mark_eV": -1.7}, "Ac 5f": {"electrons_per_atom": 0.5, "centre_eV": -2.4, "lower_mark_eV": -5.0, "upper_mark_eV": -1.1}, "Pa 6d": {"electrons_per_atom": 1.5, "centre_eV": -3.75, "lower_mark_eV": -4.9, "upper_mark_eV": -2.1}, "Pa 5f": {"electrons_per_atom": 1.4, "centre_eV": -2.19, "lower_mark_eV": -3.9, "upper_mark_eV": -1.2}, "O 2p": {"electrons_per_atom": 4.7, "centre_eV": -2.58, "lower_mark_eV": -4.5, "upper_mark_eV": -1.1}}, "shares_within_0.3_eV_of_the_valence_band_top_percent": {"O 2p": 75, "Bi 6s": 15, "Pa 5f": 6, "Ac 5f": 1, "the rest": 2}, "shares_within_0.3_eV_of_the_conduction_band_bottom_percent": {"Pa 5f": 85, "Ac 6d": 10, "O 2p": 2, "Pa 6d": 1, "Ac 5f": 1, "the rest": 1}, "shares_of_the_highest_filled_state_percent": {"O 2p": 83, "Bi 6s": 12, "Pa 5f": 2, "Ac 5f": 1, "the rest": 2}, "shares_of_the_lowest_empty_state_percent": {"Pa 5f": 87, "Ac 6d": 12, "the rest": 1}}, "structure": {"cell": {"a": 3.882, "b": 5.687, "c": 7.724}, "sites": [["Bi", "1a", 0, 0, 0], ["Ac", "1c", 0, 0, 0.5], ["Pa", "2t", 0.5, 0.5, 0.2468], ["O", "2o", 0.5, 0.2696, 0], ["O", "2p", 0.5, 0.2805, 0.5], ["O", "4u", 0, 0.2759, 0.2431]], "relaxed_in": "r²SCAN", "starting_structure": "a calculated one from the Alexandria database"}, "ground_state": {"method": "r²SCAN", "program": "our DFT code", "energy_above_hull_meV_per_atom": 47, "magnetic_order": "none"}, "run_times": {"this_property": ["Our DFT code, r²SCAN single point with density of states (12 atoms, 140 k-points, 980-point k-mesh for the density of states): 19 s on 16 vCPUs (Intel Xeon)."]}}